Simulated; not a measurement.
{"formula": "YAg3P2S8", "space_group": "C2/c", "property": "Raman spectrum", "method": {"name": "harmonic modes at Γ, from force constants, Born charges and Raman tensors by perturbation theory in r²SCAN, with Placzek's formula for a powder's areas at 532 nm and 300 K, off resonance", "program": "The DFT code, with our own scripts for the modes, their symmetries and their areas", "known_error": "In our tests on 40 insulators, half of 110 measured Raman lines were met within 1.4%, and nine in ten within 7%; the line of largest area was the one that is measured strongest in 8 of 10 crystals (whose spectra we took from memory), and no efficiency was set against a measured one."}, "notes": ["Strongest means of largest area. Widths aren't calculated, and a narrow line may stand taller.", "Only a few kinds of bond are examined in naming a mode's motion, so it may also stretch others.", "The remaining notes are on the crystal's structure and ground state.", "r²SCAN puts Cu's and Ag's filled d levels too high, so such a compound's gap is typically 0.6 to 1.1 eV too narrow, and can close."], "caution": "Some of these results are doubtful; see the notes after them.", "values": {"lines_allowed_by_symmetry": 42, "strongest_line_cm-1": 413, "strongest_line_percent_of_area": 35, "strongest_line_efficiency_1e-9_per_cm_per_sr": 1300, "total_efficiency_1e-9_per_cm_per_sr": 3700, "lines": [{"frequency_cm-1": 37, "symmetry": "Bg", "area_percent_of_strongest": null, "kinetic_energy_and_motion": "Ag 83%"}, {"frequency_cm-1": 41, "symmetry": "Ag", "area_percent_of_strongest": null, "kinetic_energy_and_motion": "Ag 90%"}, {"frequency_cm-1": 45, "symmetry": "Ag", "area_percent_of_strongest": null, "kinetic_energy_and_motion": "Ag 89%"}, {"frequency_cm-1": 50, "symmetry": "Bg", "area_percent_of_strongest": 6, "kinetic_energy_and_motion": "Ag 70%, S 25%"}, {"frequency_cm-1": 60, "symmetry": "Bg", "area_percent_of_strongest": 3, "kinetic_energy_and_motion": "Ag 75%, S 17%"}, {"frequency_cm-1": 62, "symmetry": "Ag", "area_percent_of_strongest": 5, "kinetic_energy_and_motion": "Ag 93%"}, {"frequency_cm-1": 67, "symmetry": "Bg", "area_percent_of_strongest": 4, "kinetic_energy_and_motion": "Ag 73%, S 15%"}, {"frequency_cm-1": 72, "symmetry": "Ag", "area_percent_of_strongest": 4, "kinetic_energy_and_motion": "Ag 89%"}, {"frequency_cm-1": 73, "symmetry": "Bg", "area_percent_of_strongest": 1, "kinetic_energy_and_motion": "Ag 79%"}, {"frequency_cm-1": 80, "symmetry": "Bg", "area_percent_of_strongest": "<1", "kinetic_energy_and_motion": "S 44%, Y 39%"}, {"frequency_cm-1": 101, "symmetry": "Bg", "area_percent_of_strongest": 3, "kinetic_energy_and_motion": "S 47%, Ag 38%; stretches Ag–S"}, {"frequency_cm-1": 104, "symmetry": "Ag", "area_percent_of_strongest": 4, "kinetic_energy_and_motion": "Y 46%, S 39%"}, {"frequency_cm-1": 104, "symmetry": "Ag", "area_percent_of_strongest": 2, "kinetic_energy_and_motion": "S 72%, Y 19%"}, {"frequency_cm-1": 108, "symmetry": "Bg", "area_percent_of_strongest": 8, "kinetic_energy_and_motion": "S 52%, Y 28%"}, {"frequency_cm-1": 122, "symmetry": "Bg", "area_percent_of_strongest": "<1", "kinetic_energy_and_motion": "S 68%, Ag 19%"}, {"frequency_cm-1": 133, "symmetry": "Bg", "area_percent_of_strongest": 9, "kinetic_energy_and_motion": "S 62%, Ag 17%"}, {"frequency_cm-1": 134, "symmetry": "Ag", "area_percent_of_strongest": 8, "kinetic_energy_and_motion": "S 75%, P 16%; shifts PS₄ groups"}, {"frequency_cm-1": 153, "symmetry": "Ag", "area_percent_of_strongest": 12, "kinetic_energy_and_motion": "S 71%, P 22%; shifts PS₄ groups"}, {"frequency_cm-1": 155, "symmetry": "Ag", "area_percent_of_strongest": "<1", "kinetic_energy_and_motion": "S 77%, P 20%; shifts PS₄ groups"}, {"frequency_cm-1": 156, "symmetry": "Bg", "area_percent_of_strongest": 2, "kinetic_energy_and_motion": "Y 46%, S 39%"}, {"frequency_cm-1": 172, "symmetry": "Ag", "area_percent_of_strongest": 4, "kinetic_energy_and_motion": "S 88%; turns PS₄ groups"}, {"frequency_cm-1": 193, "symmetry": "Bg", "area_percent_of_strongest": 5, "kinetic_energy_and_motion": "S 82%"}, {"frequency_cm-1": 198, "symmetry": "Bg", "area_percent_of_strongest": "<1", "kinetic_energy_and_motion": "S 83%; stretches Ag–S"}, {"frequency_cm-1": 209, "symmetry": "Ag", "area_percent_of_strongest": 4, "kinetic_energy_and_motion": "S 79%; stretches Ag–S"}, {"frequency_cm-1": 215, "symmetry": "Ag", "area_percent_of_strongest": 6, "kinetic_energy_and_motion": "S 88%; bends PS₄ groups"}, {"frequency_cm-1": 218, "symmetry": "Bg", "area_percent_of_strongest": 3, "kinetic_energy_and_motion": "S 74%; stretches Ag–S"}, {"frequency_cm-1": 257, "symmetry": "Bg", "area_percent_of_strongest": 8, "kinetic_energy_and_motion": "S 86%; bends PS₄ groups"}, {"frequency_cm-1": 260, "symmetry": "Ag", "area_percent_of_strongest": 10, "kinetic_energy_and_motion": "S 93%; bends PS₄ groups"}, {"frequency_cm-1": 272, "symmetry": "Ag", "area_percent_of_strongest": 9, "kinetic_energy_and_motion": "S 87%; bends PS₄ groups"}, {"frequency_cm-1": 273, "symmetry": "Bg", "area_percent_of_strongest": 17, "kinetic_energy_and_motion": "S 85%; bends PS₄ groups"}, {"frequency_cm-1": 273, "symmetry": "Ag", "area_percent_of_strongest": 4, "kinetic_energy_and_motion": "S 94%; bends PS₄ groups"}, {"frequency_cm-1": 274, "symmetry": "Bg", "area_percent_of_strongest": 12, "kinetic_energy_and_motion": "S 89%; bends PS₄ groups"}, {"frequency_cm-1": 304, "symmetry": "Bg", "area_percent_of_strongest": 5, "kinetic_energy_and_motion": "S 89%; bends PS₄ groups"}, {"frequency_cm-1": 312, "symmetry": "Ag", "area_percent_of_strongest": 16, "kinetic_energy_and_motion": "S 94%; bends PS₄ groups"}, {"frequency_cm-1": 411, "symmetry": "Bg", "area_percent_of_strongest": "<1", "kinetic_energy_and_motion": "S 99%; stretches P–S symmetrically"}, {"frequency_cm-1": 413, "symmetry": "Ag", "area_percent_of_strongest": 100, "kinetic_energy_and_motion": "S 98%; stretches P–S symmetrically"}, {"frequency_cm-1": 522, "symmetry": "Ag", "area_percent_of_strongest": 3, "kinetic_energy_and_motion": "P 61%, S 38%; stretches P–S antisymmetrically"}, {"frequency_cm-1": 524, "symmetry": "Bg", "area_percent_of_strongest": 2, "kinetic_energy_and_motion": "P 63%, S 36%; stretches P–S antisymmetrically"}, {"frequency_cm-1": 535, "symmetry": "Ag", "area_percent_of_strongest": 2, "kinetic_energy_and_motion": "P 60%, S 40%; stretches P–S antisymmetrically"}, {"frequency_cm-1": 541, "symmetry": "Bg", "area_percent_of_strongest": "<1", "kinetic_energy_and_motion": "P 58%, S 41%; stretches P–S antisymmetrically"}, {"frequency_cm-1": 572, "symmetry": "Ag", "area_percent_of_strongest": 1, "kinetic_energy_and_motion": "P 63%, S 37%; stretches P–S antisymmetrically"}, {"frequency_cm-1": 576, "symmetry": "Bg", "area_percent_of_strongest": 1, "kinetic_energy_and_motion": "P 62%, S 38%; stretches P–S antisymmetrically"}], "optical_modes_by_where_symmetry_allows_them": {"Raman": "20Ag + 22Bg", "infrared": "19Au + 20Bu"}, "mean_electronic_permittivity": 5.65}, "structure": {"cell": {"a": 17.012, "b": 9.281, "c": 9.454, "beta": 123.32}, "sites": [["Ag", "4e", 0, 0.0681, 0.25], ["Ag", "8f", 0.151, 0.1138, 0.7749], ["Y", "4e", 0, 0.4672, 0.25], ["P", "8f", 0.098, 0.2575, 0.0679], ["S", "8f", 0.0419, 0.3224, 0.5803], ["S", "8f", 0.1251, 0.0527, 0.0235], ["S", "8f", 0.1346, 0.2636, 0.3123], ["S", "8f", 0.1684, 0.4057, 0.0195]], "relaxed_in": "r²SCAN", "starting_structure": "a calculated one from the Materials Project"}, "ground_state": {"method": "r²SCAN", "program": "dft", "energy_above_hull_meV_per_atom": 0, "magnetic_order": "none"}, "notes_on_the_results": {"notes": ["Its lines under 50 cm⁻¹ aren't counted among the strongest, in the shares or in the efficiencies. They lie close to the laser's own line, and their areas go nearly as the inverse square of an unsure frequency. As calculated, and in percent of the strongest line above 50 cm⁻¹, those areas are 10 at 37, 8 at 41 and 14 at 45 cm⁻¹.", "In the vibration at 413 cm⁻¹, with the largest move of an atom taken as 0.1 Å, the first-order changes of length include +0.06 to +0.12 Å for P–S (2.03 to 2.08 Å long, and changing most at 2.08), −0.05 to 0.00 Å for Ag–S (2.54 to 2.72 Å long, and changing most at 2.61) and −0.01 to +0.02 Å for Y–S (2.77 to 3.10 Å long, and changing most at 3.10).", "For the three strongest lines above 50 cm⁻¹, the sites with at least 15% of the kinetic energy are: S1 (32%), S2 (27%), S4 (19%) and S3 (19%) in the Ag line at 413 cm⁻¹; S3 (33%), S1 (22%) and S4 (19%) in the Bg line at 273 cm⁻¹; S4 (30%), S1 (23%), S3 (23%) and S2 (19%) in the Ag line at 312 cm⁻¹. An element's sites are numbered in the structure's order.", "With a least direct gap of only 2.33 eV in r²SCAN, the Raman strengths are rough, and in our test a gap of 1.2 eV gave ZnO the wrong strongest line. They grow fast as a gap narrows, so any error in the gap shows in them, and a laser of 2.33 eV that is near the real gap, or above it, gives other strengths, by resonance.", "A separate calculation of its harmonic spectrum, by frozen waves, found no imaginary mode at its own wavevectors."]}, "run_times": {"this_property": ["r²SCAN DFPT Γ-point phonons, permittivity and Born charges with their ground state (28 atoms, 3×3×3 k-mesh, further k-points of its own for the field's response): 2.5 min on 16 vCPUs (AMD EPYC).", "r²SCAN DFPT Raman tensors and χ⁽²⁾ with their ground state (28 atoms, 3×3×3 k-mesh, further k-points of its own for the field's response): 8.5 min on 16 vCPUs (Intel Xeon).", "Together these used 3.0 vCPU-hours."]}}